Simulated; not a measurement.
{"material": "amorphous Nd₀.₇Al₀.₃O₁.₅ on GaN", "family": "amorphous insulators on GaN and silicon carbide", "design": {"channel": "GaN", "host": "Nd", "guest": "Al", "share": 0.3, "nitrogen": 0}, "what": "one cell of amorphous Nd₀.₇Al₀.₃O₁.₅", "formula": "Al12Nd28O60", "method": "Quenched from the melt with the learned potential PET-MAD, which also gave the vibrations, and relaxed with its cell in r²SCAN (our DFT code). The gap with vibrations is from one snapshot, so its difference from the gap at rest is noisy. A gap is at Γ. It passes over one filled level for every 20 anions, and up to as many empty ones that are spread over fewer than ten atoms. The optical permittivity is from r²SCAN in VASP.", "check_against_measurements": {"summary": "Barriers for holes were compared with 18 photoemission values from three groups, mostly of simple oxides on GaN. A change of insulator within one group's values was 0.63 eV off, against 1.03 eV for predicting no change, but among the metal oxides alone it was hardly better than predicting no change. Barriers for electrons failed the same check (1.6 eV off, no better than no change), and oxynitrides, the interface's own dipole and the other properties are unchecked.", "properties": {"barrier for holes": {"bar": "missed, with an error in a change of 0.63 eV, where 0.5 was allowed and predicting no change gives 1.03", "least_change_taken_as_resolved": "0.65 eV"}}, "failed": {"barrier for electrons": "an error in a change of 1.63 eV, against a bar of 0.50 and 1.60 for predicting no change"}}, "known_limit": "Against 12 measured cases on GaN and SiC, ten of this method's conduction edges were within about 0.8 eV, as often high as low. MgO's was about 3 eV too low, and that of an oxide of Al and Ti 1.5 eV too high. So a change in the barrier for electrons between insulators was no better than predicting none. Where our DFT code holds a lanthanide's 4f shell in the core, it uses pslibrary's PAW files with an added f projector. That projector was set by agreement with VASP, so a repeat in VASP isn't wholly independent.", "caveats": ["The learned potential treated Nd as La. DFT has Nd with its 4f shell in the core, so the edges leave out any 4f levels.", "By our own rule, a cell is partly crystallised if its cations' strongest Bragg peak is over half a perfect crystal's. Glassy ones have 0.15 to 0.4 of it, and some lie between.", "The hybrid's gaps of these glasses can miss those of real films by about 2 eV either way. Silica's is 9.9 eV against a measured 8.9 (Afanas'ev and Stesmans, 2000), and MgO's barriers on GaN are 2.3 eV for holes and 0.1 for electrons, against a measured 1.2 and 2.8 (Supardan and colleagues, 2019)."], "quench_ps": 14.4, "partly_crystallised": false, "density_g_cm3": 5.831, "optical_permittivity_zz": 3.739, "gap_ev": {"r2scan": 3.997, "hse06": 4.949, "dielectric_dependent_pbe0": 5.838, "dielectric_dependent_pbe0_with_vibrations": 5.592}, "cations": {"Al": {"anions_around": 4.083, "median_bond_angstrom": 1.775}, "Nd": {"anions_around": 6.643, "median_bond_angstrom": 2.433}}, "largest_force_left_ev_angstrom": 0.037, "structure_from_learned_potential": {"lattice_angstrom": [[11.66, 0.0, 0.0], [0.0, 11.66, 0.0], [0.0, 0.0, 11.66]], "sites_fractional": [["Al", 0.4276, 0.0287, 0.8728], ["Al", 0.3451, 0.6754, 0.2488], ["Al", 0.819, 0.8265, 0.7719], ["Nd", 0.0138, 0.3759, 0.7451], ["Nd", 0.5651, 0.1641, 0.0521], ["O", 0.2242, 0.6625, 0.1584], ["O", 0.9257, 0.1849, 0.782], ["Nd", 0.7038, 0.4233, 0.8218], ["O", 0.0671, 0.1545, 0.398], ["O", 0.5412, 0.925, 0.3994], ["O", 0.6164, 0.6985, 0.4892], ["O", 0.0629, 0.0519, 0.1458], ["O", 0.3883, 0.6397, 0.782], ["Al", 0.4386, 0.9279, 0.2851], ["O", 0.1772, 0.7172, 0.8367], ["O", 0.3381, 0.9463, 0.576], ["O", 0.8712, 0.8694, 0.2119], ["O", 0.3035, 0.2871, 0.6347], ["Nd", 0.5588, 0.7935, 0.8123], ["O", 0.0848, 0.9326, 0.8809], ["Nd", 0.0078, 0.1042, 0.9481], ["O", 0.1369, 0.075, 0.6417], ["Al", 0.5875, 0.5984, 0.0919], ["O", 0.723, 0.7364, 0.6955], ["Nd", 0.7883, 0.3447, 0.4871], ["O", 0.4724, 0.1341, 0.5219], ["Nd", 0.2778, 0.4594, 0.5276], ["Nd", 0.4331, 0.7739, 0.5115], ["O", 0.8882, 0.2914, 0.2955], ["O", 0.3698, 0.8931, 0.8441], ["O", 0.6909, 0.2657, 0.9375], ["O", 0.7, 0.508, 0.0084], ["O", 0.825, 0.046, 0.9822], ["Nd", 0.1924, 0.903, 0.7055], ["O", 0.9057, 0.4792, 0.8694], ["Nd", 0.8569, 0.661, 0.2777], ["Nd", 0.7337, 0.1105, 0.8097], ["Nd", 0.357, 0.4084, 0.1992], ["O", 0.1185, 0.3027, 0.9073], ["O", 0.1937, 0.4856, 0.7334], ["Nd", 0.3019, 0.2964, 0.834], ["O", 0.7371, 0.8179, 0.9043], ["O", 0.032, 0.7297, 0.029], ["O", 0.3217, 0.4837, 0.9729], ["O", 0.8406, 0.7341, 0.4839], ["Nd", 0.2651, 0.1009, 0.145], ["Nd", 0.7118, 0.9202, 0.5071], ["Nd", 0.9575, 0.1107, 0.5871], ["O", 0.9735, 0.3142, 0.5574], ["O", 0.4658, 0.4903, 0.5557], ["Nd", 0.9002, 0.0906, 0.2846], ["O", 0.0965, 0.537, 0.4646], ["O", 0.2644, 0.905, 0.105], ["Al", 0.054, 0.7865, 0.8925], ["O", 0.4451, 0.1117, 0.7478], ["O", 0.9189, 0.9582, 0.4522], ["O", 0.5698, 0.9969, 0.9177], ["O", 0.5637, 0.4715, 0.1826], ["O", 0.5943, 0.327, 0.4263], ["Nd", 0.3272, 0.7519, 0.0015], ["Nd", 0.1065, 0.4936, 0.0306], ["Nd", 0.0647, 0.3565, 0.3501], ["O", 0.3602, 0.1298, 0.9625], ["O", 0.7033, 0.2721, 0.682], ["O", 0.3628, 0.5632, 0.3466], ["O", 0.5562, 0.9143, 0.6453], ["Al", 0.7387, 0.6538, 0.5703], ["Nd", 0.8451, 0.6397, 0.9762], ["Nd", 0.5128, 0.3068, 0.619], ["Nd", 0.5652, 0.1453, 0.3438], ["O", 0.0569, 0.7889, 0.5897], ["O", 0.4331, 0.2331, 0.1814], ["O", 0.1614, 0.376, 0.1644], ["O", 0.9362, 0.7479, 0.8133], ["O", 0.4592, 0.6772, 0.1503], ["O", 0.2669, 0.3204, 0.3793], ["O", 0.3441, 0.0443, 0.3148], ["O", 0.7656, 0.5004, 0.3376], ["O", 0.7041, 0.6965, 0.1367], ["Nd", 0.0902, 0.8441, 0.185], ["Al", 0.12, 0.6791, 0.5003], ["Al", 0.4574, 0.0262, 0.6236], ["Nd", 0.714, 0.9063, 0.0907], ["O", 0.7046, 0.1714, 0.1917], ["O", 0.5265, 0.9787, 0.1713], ["O", 0.5275, 0.6324, 0.9481], ["O", 0.358, 0.8036, 0.3263], ["O", 0.4889, 0.4072, 0.8165], ["O", 0.2499, 0.6789, 0.5889], ["Al", 0.9642, 0.8222, 0.4778], ["Al", 0.2449, 0.6252, 0.7374], ["O", 0.7485, 0.1117, 0.4446], ["Al", 0.4339, 0.5315, 0.8806], ["Nd", 0.7616, 0.3814, 0.161], ["Nd", 0.5673, 0.5236, 0.388], ["Nd", 0.2551, 0.1386, 0.4815], ["O", 0.8221, 0.9561, 0.695], ["O", 0.9257, 0.5273, 0.1388], ["O", 0.7471, 0.5088, 0.6015], ["O", 0.0558, 0.7533, 0.3749]]}, "structure_after_r2scan": {"lattice_angstrom": [[11.744, -0.109, 0.195], [-0.109, 11.231, 0.163], [0.195, 0.163, 11.498]], "sites_fractional": [["Al", 0.4247, 0.0327, 0.8771], ["Al", 0.3457, 0.6787, 0.2517], ["Al", 0.8202, 0.823, 0.7691], ["Nd", 0.0123, 0.3739, 0.7396], ["Nd", 0.5606, 0.1681, 0.0518], ["O", 0.2255, 0.6571, 0.1637], ["O", 0.9307, 0.1828, 0.7799], ["Nd", 0.7019, 0.4223, 0.8121], ["O", 0.0729, 0.1499, 0.3991], ["O", 0.5421, 0.9287, 0.399], ["O", 0.622, 0.7038, 0.4849], ["O", 0.0653, 0.051, 0.1469], ["O", 0.3878, 0.6458, 0.7776], ["Al", 0.4393, 0.9282, 0.2868], ["O", 0.1737, 0.7086, 0.8472], ["O", 0.3415, 0.9417, 0.5803], ["O", 0.8532, 0.8792, 0.2293], ["O", 0.3054, 0.287, 0.6322], ["Nd", 0.5639, 0.8041, 0.8168], ["O", 0.0968, 0.9372, 0.8835], ["Nd", 0.0121, 0.1038, 0.9497], ["O", 0.1395, 0.0716, 0.6419], ["Al", 0.5875, 0.6014, 0.0874], ["O", 0.7238, 0.7253, 0.7007], ["Nd", 0.7832, 0.3334, 0.4805], ["O", 0.4689, 0.1402, 0.5207], ["Nd", 0.2822, 0.4614, 0.5262], ["Nd", 0.4379, 0.7687, 0.5204], ["O", 0.891, 0.2953, 0.295], ["O", 0.3717, 0.891, 0.8484], ["O", 0.6925, 0.2633, 0.9338], ["O", 0.6913, 0.5111, 0.9973], ["O", 0.8319, 0.0448, 0.9914], ["Nd", 0.1945, 0.8954, 0.7043], ["O", 0.8934, 0.4789, 0.8482], ["Nd", 0.859, 0.6663, 0.2695], ["Nd", 0.7429, 0.1091, 0.8151], ["Nd", 0.3547, 0.4128, 0.2009], ["O", 0.112, 0.3011, 0.9108], ["O", 0.1957, 0.4767, 0.736], ["Nd", 0.2992, 0.2955, 0.8298], ["O", 0.7381, 0.8202, 0.9051], ["O", 0.019, 0.737, 0.0409], ["O", 0.3172, 0.4872, 0.973], ["O", 0.8425, 0.7265, 0.4818], ["Nd", 0.2633, 0.1098, 0.1529], ["Nd", 0.713, 0.9172, 0.5009], ["Nd", 0.9649, 0.1051, 0.5873], ["O", 0.9668, 0.3125, 0.5538], ["O", 0.4645, 0.5064, 0.5578], ["Nd", 0.9025, 0.0892, 0.2846], ["O", 0.1026, 0.5323, 0.4687], ["O", 0.2734, 0.9061, 0.1118], ["Al", 0.0539, 0.7889, 0.9004], ["O", 0.4368, 0.1173, 0.7473], ["O", 0.9165, 0.9608, 0.4516], ["O", 0.5689, 0.0031, 0.9146], ["O", 0.561, 0.4729, 0.1837], ["O", 0.5923, 0.3315, 0.4253], ["Nd", 0.3289, 0.7462, 0.0003], ["Nd", 0.1087, 0.4768, 0.0318], ["Nd", 0.0671, 0.3511, 0.3566], ["O", 0.3582, 0.1372, 0.9674], ["O", 0.6966, 0.2593, 0.6784], ["O", 0.3684, 0.5581, 0.3458], ["O", 0.5579, 0.9137, 0.643], ["Al", 0.7343, 0.6473, 0.5697], ["Nd", 0.8456, 0.6333, 0.9702], ["Nd", 0.5142, 0.3117, 0.6174], ["Nd", 0.5632, 0.1463, 0.3415], ["O", 0.0584, 0.7931, 0.5854], ["O", 0.4331, 0.2374, 0.1844], ["O", 0.165, 0.3537, 0.1649], ["O", 0.941, 0.7542, 0.8151], ["O", 0.4606, 0.6875, 0.1492], ["O", 0.2681, 0.3233, 0.381], ["O", 0.3458, 0.0464, 0.3182], ["O", 0.7639, 0.5028, 0.3365], ["O", 0.7092, 0.6936, 0.1355], ["Nd", 0.0992, 0.8446, 0.1834], ["Al", 0.1229, 0.6806, 0.4987], ["Al", 0.458, 0.027, 0.6252], ["Nd", 0.714, 0.9067, 0.095], ["O", 0.6993, 0.1845, 0.1878], ["O", 0.533, 0.9833, 0.171], ["O", 0.5201, 0.6389, 0.9466], ["O", 0.3575, 0.8012, 0.3391], ["O", 0.4851, 0.4036, 0.8152], ["O", 0.248, 0.6813, 0.5913], ["Al", 0.9634, 0.8208, 0.475], ["Al", 0.2452, 0.622, 0.7419], ["O", 0.7448, 0.1148, 0.437], ["Al", 0.4336, 0.533, 0.8768], ["Nd", 0.7576, 0.3847, 0.1638], ["Nd", 0.5694, 0.5282, 0.3838], ["Nd", 0.2616, 0.1386, 0.4847], ["O", 0.8193, 0.9565, 0.6869], ["O", 0.9245, 0.52, 0.1261], ["O", 0.73, 0.4958, 0.5995], ["O", 0.0561, 0.7532, 0.3695]]}, "run_times": ["r²SCAN and HSE06 on the channel's crystal in our DFT code (4 atoms): 11 s on 16 vCPUs (Intel Xeon).", "melt, quench and vibrations of the glass with PET-MAD, 6 runs (100 atoms): 1,075 to 3,062 s each on 4 vCPUs (AMD EPYC, Intel Xeon).", "r²SCAN relaxation of the glass in our DFT code, 6 runs (100 atoms): 158 to 390 s each on 16 vCPUs (AMD EPYC, Intel Xeon).", "levels of the glass in our DFT code, once with HSE06 and twice with dielectric-dependent PBE0, 6 runs (100 atoms): 225 to 413 s each on 16 vCPUs (AMD EPYC, Intel Xeon).", "melt and quench of the insulator on the channel with PET-MAD, 10 runs (277 atoms): 815 to 1,832 s each on 16 vCPUs (AMD EPYC, Intel Xeon).", "r²SCAN relaxation of the stack in our DFT code, 10 runs (367 atoms): 494 to 1,113 s each on 16 vCPUs (Intel Xeon)."]}